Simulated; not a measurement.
{"formula": "Rb2KFeF6", "space_group": "Fm-3m", "property": "relaxed structure and formation energy", "method": {"name": "r²SCAN+U (U = 2.5 eV on Fe)", "program": "dft", "known_error": "On oxides and halides with a U in our tests, it missed measured formation enthalpies by 0.03 eV per atom and volumes by 1% on average. Its competing phases and elements may have used one too. Put on one zero, their energies agreed within 0.13 meV per atom in nine of ten, but about one magnetic run in fifty ended in another state."}, "notes": ["A learned potential took the relaxation's first steps, and DFT finished it. No distortion of lower symmetry was looked for, except any that an order of spins or orbitals brings, so the crystal may be unstable against one.", "The hull is built from a list of measured and predicted phases of these elements, in the same method. Most of those were relaxed by a learned potential and then loosely by DFT, which in a few left the potential's cell as it was.", "The energies of the metals with a U, and of O₂, F₂ and Cl₂, each have a shift that is fitted to measured formation enthalpies.", "In our tests on fluorides of Cr and Co, the method favoured the metal's higher valence by about 0.2 eV per metal atom, which bears on the energy above the hull.", "The formation energy is relative to bcc Rb, bcc K, Fe's fitted energy and F₂'s fitted energy.", "Our list of phases has no other structure of this formula, so none was compared.", "In our tests on five chlorides and bromides, the gap in r²SCAN with a U was up to 1.5 eV too narrow. We have tested no fluoride, whose gap may be several eV too narrow.", "r²SCAN+U can choose the wrong magnetic order, or give one to a crystal that really has none."], "caution": "Some of these results are doubtful; see the notes after them.", "values": {"formation_energy_eV_per_atom": -2.946, "energy_above_hull_meV_per_atom": 0, "band_gap_eV": 3.96, "gap_is_direct": false, "least_direct_gap_eV": 4.98, "density_g_per_cm3": 3.61, "volume_Å3_per_atom": 17.46, "magnetic_order": "ferromagnetic", "kind_of_order_is_decided_in_this_method": false, "net_moment_μB_per_formula_unit": 5.0, "dimensions_of_bonding": 3, "is_polar": false, "nearest_neighbours_Å": {"Fe–F": 1.94, "K–F": 2.5, "Rb–F": 3.15}, "neighbours": {"Rb": "12 F at 3.15 Å [RbF₁₂ cuboctahedron]", "K": "6 F at 2.50 Å [KF₆ octahedron]", "Fe": "6 F at 1.94 Å [FeF₆ octahedron]", "F": "1 Fe at 1.94 Å, 1 K at 2.50 Å and 4 Rb at 3.15 Å"}, "shortest_distances_of_other_pairs_Å": {"Rb–K": 3.84, "Rb–Fe": 3.84}, "lowest_mixture_of_other_formulas": [{"formula": "Rb3FeF6", "space_group": "P2_1/c", "share_of_atoms": 0.667, "formation_energy_eV_per_atom": -2.923, "structure_is_by_analogy": true}, {"formula": "K3FeF6", "space_group": "P2_1/c", "share_of_atoms": 0.333, "formation_energy_eV_per_atom": -2.945, "structure_is_by_analogy": true}], "energy_above_that_mixture_meV_per_atom": -16}, "measured": ["Measured at 293 K: a = 8.869 Å (Revue de Chimie Minerale 23, 508, 1986; COD 1518173). The relaxed volume is 0.1% larger. In the measured cell, the relaxed fractional coordinates put every atom within 0.03 Å of its measured place.", "Measured: volume 17.44 Å³/atom (293 K, diffraction)."], "structure": {"cell": {"a": 8.872}, "sites": [["Rb", "8c", 0.25, 0.25, 0.25], ["K", "4a", 0, 0, 0], ["Fe", "4b", 0.5, 0.5, 0.5], ["F", "24e", 0.2814, 0, 0]], "relaxed_in": "r²SCAN+U (U = 2.5 eV on Fe)", "before_relaxation": {"source": "a measured one from the Crystallography Open Database", "space_group": "Fm-3m", "cell": {"a": 8.869}, "sites": [["Rb", "8c", 0.25, 0.25, 0.25], ["K", "4a", 0, 0, 0], ["Fe", "4b", 0.5, 0.5, 0.5], ["F", "24e", 0.2843, 0, 0]]}}, "notes_on_the_results": {"notes": ["Another state ties with parallel spins, which are shown by convention.", "The lowest orders that were compared lie within 1 meV per magnetic atom of each other, so in this method the crystal would order only below about 10 K, if at all, unless other pairs of spins couple more strongly.", "The relaxed crystal is itself among the listed phases, one from the Materials Project, and the Materials Project or the COD lists a sample in its space group.", "The magnetic order is undecided, since the lowest states are too close to rank with confidence.", "The gap depends on the order: in r²SCAN+U and on the same k-points, another state, with opposed spins and no net moment, has a gap that is 0.12 eV wider.", "Occupations of the d shells' natural orbitals, out of 1 for each spin, with U = 2.5 eV on Fe: Fe, majority 0.99 × 5 and minority 0.21 × 2, 0.08 × 3.", "The band gap runs from the top of the valence bands at L in the majority spin to the bottom of the conduction bands at X in the other. The least direct gap within one spin lies at X."]}, "run_times": {"relaxation_and_ground_state": ["r²SCAN+U single point, 6 runs (spin-polarised): from 6 s (10 atoms, 4×4×4 k-mesh, light settings) to 11 s (20 atoms, 32 k-points, light settings) on 4 vCPUs (AMD EPYC), summing to 50 s.", "r²SCAN+U single point (20 atoms, 108 k-points, spin-polarised): 9 s on 16 vCPUs (AMD EPYC).", "r²SCAN+U relaxation (10 atoms, 4×4×4 k-mesh, spin-polarised, 5 steps): 9 s on 4 vCPUs (AMD EPYC).", "r²SCAN+U single point (10 atoms, 4×4×4 k-mesh, light settings): 3 s on 4 vCPUs (AMD EPYC).", "r²SCAN+U single point with band energies, 3 runs (10 atoms, 6×6×6 k-mesh, spin-polarised): from 10 s (bands at 11 k-points) to 16 s (bands at 32 k-points) on 4 vCPUs (AMD EPYC), summing to 40 s.", "Together these used 9.2 vCPU-minutes."]}}